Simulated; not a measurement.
{"formula": "CaHgPb", "space_group": "P6_3/mmc", "property": "orbital make-up of the electronic states", "method": {"name": "r²SCAN, with Löwdin's projections of the states", "program": "our DFT code", "known_error": "In our tests on 61 crystals, our DFT code and VASP agreed within 0.05 eV on a centre and 1 point on a share nine times in ten, but another choice of orbitals often changes a share by 10 to 60% of itself, and typically moves a centre by 0.1 eV, or by 0.3 for an early metal's d and 0.7 for a metal's p."}, "notes": ["Our DFT code projects the states on free atoms' orbitals, made orthogonal by Löwdin's method, and our own script averages over energy, so counts and shares are approximate.", "A shell's centre is the mean energy of the middle 80% of its filled states, over all its element's atoms, and its marks are the means around their 10% and 90% points. Its count includes its share of the bonds, so a formally empty shell has one too.", "Energies are from the Fermi level, and states are counted down to −17 eV. A shell may have gaps between its marks, so its centre is a mean and needn't be a level. Weight in a distant band can pull a mark far out, and the centre too.", "Densities of states are of both spins, and are converged to about 5%, except beside narrow peaks and in dips. Those at the Fermi level are averaged over about 0.1 eV, so beside a steep edge they take in its tail.", "The rest of the states lies in shells that aren't named, such as most elements' outer s, or in no orbital, as between the atoms. Most metals' empty p shells aren't projected on, so their neighbours' counts and shares take in part of that weight.", "The empty d shell of Ca is projected on for the shares, and not for the counts.", "The d shell of Ca is wide enough to take in part of the neighbours' states, so its weight at the Fermi level can be too high.", "These states are calculated without spin–orbit coupling, which would split Hg 5d and Pb 6p.", "The remaining notes are on the crystal's structure and ground state.", "A real form can lie above another if it is made at high pressure or temperature. DFT can also misrank two forms, as r²SCAN puts rutile above anatase, and hcp Co above bcc."], "caution": "The crystal's structure or ground state is in some doubt; see the notes after the results.", "values": {"filled_shells": {"Hg 5d": {"electrons_per_atom": 9.9, "centre_eV": -7.94, "lower_mark_eV": -8.4, "upper_mark_eV": -7.5}, "Pb 6s": {"electrons_per_atom": 1.8, "centre_eV": -9.04, "lower_mark_eV": -10.3, "upper_mark_eV": -4.4}, "Pb 6p": {"electrons_per_atom": 3.9, "centre_eV": -2.31, "lower_mark_eV": -6.0, "upper_mark_eV": -0.5}}, "states_at_the_fermi_level_per_eV_per_atom": 0.31, "mean_states_per_eV_per_atom_in_ranges_from_the_fermi_level": {"−1.5 to 0 eV": 0.41, "−0.3 to 0 eV": 0.33, "0 to 0.3 eV": 0.33, "0 to 1.5 eV": 0.51}, "shares_at_the_fermi_level_percent": {"Pb 6p": 45, "Ca 3d": 28, "Pb 6s": 3, "Hg 5d": 2, "the rest": 23}, "states_at_the_fermi_level_per_eV_per_atom_of_its_element": {"Ca 3d": 0.26, "Hg 5d": 0.019, "Pb 6s": 0.025, "Pb 6p": 0.41}}, "structure": {"cell": {"a": 4.974, "c": 7.978}, "sites": [["Ca", "2a", 0, 0, 0], ["Hg", "2c", "1/3", "2/3", 0.25], ["Pb", "2d", "1/3", "2/3", 0.75]], "relaxed_in": "r²SCAN", "starting_structure": "a calculated one from the Materials Project"}, "ground_state": {"method": "r²SCAN", "program": "our DFT code", "energy_above_hull_meV_per_atom": 96, "magnetic_order": "none"}, "notes_on_the_results": {"notes": ["Within 1.5 eV of the Fermi level the density of states, per eV and atom and averaged over about 0.1 eV, is highest (0.70) at +0.90 eV. Within 1.5 eV of the Fermi level it is lowest (0.30) at −0.05 eV.", "The remaining notes are on the crystal's structure and ground state.", "The crystal lies 96 meV per atom above another structure of this formula, one built by analogy with a form of CaHgSn, in space group P6_3mc."]}, "run_times": {"this_property": ["Our DFT code, r²SCAN single point with density of states, 2 runs (6 atoms, 320 k-points, 2,025-point k-mesh for the density of states): 24 to 31 s each on 4 vCPUs (AMD EPYC).", "Of these, the runs added for the analysis of the shells (methods run: r²SCAN) used 2.1 vCPU-minutes.", "Of these, the runs added for the analysis of the Fermi level (methods run: r²SCAN) used 96 vCPU-seconds.", "A calculation may also rest on runs that weren't added for it."]}}